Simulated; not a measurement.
{"formula": "Fe7Ge4", "space_group": "P-6m2", "property": "relaxed structure and formation energy", "method": {"name": "r²SCAN", "program": "dft", "known_error": "On magnetic metals in our tests, it missed measured formation enthalpies by 0.08 eV per atom and volumes by 2% on average. Its competing phases and elements may have used any of our builds. Put on one zero, their energies agreed within 0.13 meV per atom in nine of ten, but about one magnetic run in fifty ended in another state."}, "notes": ["A learned potential took the relaxation's first steps, and DFT finished it. No distortion of lower symmetry was looked for, except any that an order of spins or orbitals brings, so the crystal may be unstable against one.", "The hull is built from a list of measured and predicted phases of these elements, in the same method. Most of those were relaxed by a learned potential and then loosely by DFT, which in a few left the potential's cell as it was.", "In our tests the cohesive energies of 22 transition metals missed by 0.4 eV per atom on average, and a compound carries its elements' errors in proportion.", "The states at the Fermi level are averaged over about 0.1 eV.", "A label such as Fe1 counts that element's sites, in the structure's order.", "The formation energy is relative to ferromagnetic bcc Fe and diamond Ge.", "The relaxed crystal is itself among the listed phases, one from the Materials Project.", "r²SCAN puts the magnetic metals Cr, Fe and Co too low in energy beside many of their compounds, so one that has been made can seem unstable, most of all where that element is among its competing phases. In our tests, the formation energies of CoSb, Co₂P, Zr₂Co, HfCo₂, FeGe, FeSi and Cr₃Si lay about 0.1 to 0.2 eV per atom above measured ones, but those of Pt's alloys with Cr or Fe (CrPt₃, FePt, FePt₃ and Fe₃Pt) lay about as far below.", "r²SCAN can give a metal moments that are too large, or that the real one lacks, and can choose the wrong order."], "values": {"formation_energy_eV_per_atom": 0.043, "energy_above_hull_meV_per_atom": 108, "cohesive_energy_eV_per_atom": 4.34, "band_gap_eV": 0.0, "states_at_fermi_level_per_eV_per_atom": 0.46, "unenhanced_sommerfeld_coefficient_mJ_per_K2_per_mol_of_atoms": 1.08, "density_g_per_cm3": 7.84, "volume_Å3_per_atom": 13.11, "magnetic_order": "ferromagnetic", "kind_of_order_is_decided_in_this_method": true, "net_moment_μB_per_formula_unit": 16.26, "dimensions_of_bonding": 3, "is_polar": false, "nearest_neighbours_Å": {"Fe–Ge": 2.36, "Fe–Fe": 2.48}, "neighbours": {"Fe1 and Fe4": "5 Ge at 2.36 to 2.64 Å and 6 Fe at 2.59 to 2.74 Å", "Fe2": "8 Fe at 2.48 to 2.74 Å and 6 Ge (3 at 2.66 and 3 at 2.68 Å)", "Fe3": "5 Fe (1 at 2.48, 1 at 2.56 and 3 at 2.59 Å) and 6 Ge (3 at 2.64 and 3 at 2.68 Å)", "Ge1": "11 Fe (3 at 2.36, 2 at 2.64 and 6 at 2.66 Å)", "Ge2": "8 Fe (2 at 2.37 and 6 at 2.68 Å, the nearest two 180° apart)", "Ge3": "10 Fe at 2.36 to 2.68 Å"}, "shortest_distances_of_other_pairs_Å": {"Ge–Ge": 3.42}, "lowest_mixture_of_other_formulas": [{"formula": "Fe3Ge", "space_group": "Pm-3m", "share_of_atoms": 0.849, "formation_energy_eV_per_atom": -0.075, "structure_is_from": "the Materials Project"}, {"formula": "Ge", "share_of_atoms": 0.151}], "energy_above_that_mixture_meV_per_atom": 108}, "structure": {"cell": {"a": 4.08, "c": 10.004}, "sites": [["Fe", "1a", 0, 0, 0], ["Fe", "2h", "1/3", "2/3", 0.1243], ["Fe", "2h", "1/3", "2/3", 0.3719], ["Fe", "2i", "2/3", "1/3", 0.2634], ["Ge", "1e", "2/3", "1/3", 0], ["Ge", "1f", "2/3", "1/3", 0.5], ["Ge", "2g", 0, 0, 0.2519]], "relaxed_in": "r²SCAN", "before_relaxation": {"source": "a calculated one from the Alexandria database", "space_group": "P-6m2", "cell": {"a": 4.062, "c": 9.94}, "sites": [["Fe", "1a", 0, 0, 0], ["Fe", "2h", "1/3", "2/3", 0.1238], ["Fe", "2h", "1/3", "2/3", 0.3765], ["Fe", "2i", "2/3", "1/3", 0.2606], ["Ge", "1e", "2/3", "1/3", 0], ["Ge", "1f", "2/3", "1/3", 0.5], ["Ge", "2g", 0, 0, 0.2532]]}}, "notes_on_the_results": {"notes": ["Another structure of this formula, one from the Materials Project in space group P6_3/mmc, lies 15 meV per atom below the crystal. That structure has a formation energy of 0.028 eV per atom and 12.9 Å³ per atom, and is listed with 22 atoms in its primitive cell. On its own mesh of k-points, that structure's gap is zero in r²SCAN."]}, "run_times": {"relaxation_and_ground_state": ["The learned potential PET-OMat, first guess at the structure, which DFT may not use (11 atoms): 11 s on 4 vCPUs (AMD EPYC).", "r²SCAN single point, 19 runs (11 atoms): from 14 s (400 k-points, light settings) to 66 s (400 k-points, spin-polarised, light settings) on 4 vCPUs (AMD EPYC), summing to 9.9 min.", "r²SCAN single point, 24 runs (spin-polarised, light settings): from 11 s (22 atoms, 200 k-points) to 70 s (44 atoms, 144 k-points) on 16 vCPUs (AMD EPYC), summing to 9.6 min.", "r²SCAN relaxation, 4 runs (spin-polarised): from 17 s (11 atoms, 324 k-points, 6 steps) to 64 s (22 atoms, 144 k-points, 8 steps) on 16 vCPUs (AMD EPYC), summing to 2.8 min.", "r²SCAN single point, 2 runs (11 atoms, 324 k-points, spin-polarised, light settings): 62 to 94 s each on 4 vCPUs (AMD EPYC).", "r²SCAN single point with band energies (11 atoms, 720 k-points, bands at 138 k-points, spin-polarised): 27 s on 16 vCPUs (AMD EPYC).", "Together these used 4.3 vCPU-hours."]}}